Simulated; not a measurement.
{"formula": "Ba3TeSe2", "space_group": "P-3m1", "property": "band gap under pressure", "method": {"name": "r²SCAN+rVV10, from cells of slightly less and more volume with the shape and atoms relaxed, at 0 K", "program": "dft", "known_error": "In our tests of r²SCAN on nine mostly stiff crystals without moments, the gap's dE/d ln V was on average 1.0 eV from the measured one and its dE/dP 7 meV per GPa, though a soft crystal's error per GPa can be many times that."}, "notes": ["The slopes leave out spin–orbit coupling, which can change them.", "The remaining notes are on the crystal's structure and ground state.", "The gap in r²SCAN+rVV10 is typically 20 to 30% too narrow, by our tests.", "With spin–orbit coupling a gap in r²SCAN+rVV10 is usually too narrow, so it needn't be nearer the real one than the gap without."], "structure": {"cell": {"a": 4.763, "c": 11.7}, "sites": [["Ba", "1a", 0, 0, 0], ["Ba", "2d", "1/3", "2/3", 0.3199], ["Te", "1b", 0, 0, 0.5], ["Se", "2d", "1/3", "2/3", 0.8399]], "relaxed_in": "r²SCAN+rVV10", "starting_structure": "a calculated one from the Open Quantum Materials Database"}, "values": {"gap_slope_with_pressure_meV_per_GPa": -51.3, "gap_slope_with_log_volume_eV": 1.93, "least_direct_gap_slope_with_log_volume_eV": 2.01, "hydrostatic_bulk_modulus_GPa": 37.6}, "ground_state": {"method": "r²SCAN+rVV10", "program": "dft", "energy_above_hull_meV_per_atom": 11, "band_gap_eV": 1.97, "band_gap_with_spin_orbit_eV": 1.75, "magnetic_order": "none"}, "notes_on_the_results": {"notes": ["With 2% less and more volume (steps of 0.02 in ln V), and the shape and atoms relaxed, the pressure changes by +0.78 and −0.72 GPa, which is a bulk modulus of 37.6 GPa. Each 1% of volume changes a by 0.34% and c by 0.33%.", "The r²SCAN+rVV10 gap changes by −39 meV when squeezed and by +38 meV when stretched, so dE/d ln V is 1.93 eV and dE/dP is −51.3 meV per GPa.", "The least direct gap changes by −41 meV when squeezed and by +40 meV when stretched, so its dE/d ln V is 2.01 eV and its dE/dP is −53.5 meV per GPa."]}, "run_times": {"this_property": ["r²SCAN+rVV10 relaxation in a fixed cell, 5 runs (6 atoms, 243 k-points): from 6 s (1 step) to 9 s (3 steps) on 16 vCPUs (AMD EPYC), summing to 38 s.", "r²SCAN+rVV10 single point with band energies, 3 runs (6 atoms, 50 k-points, bands at 15 k-points): 7 to 10 s each on 4 vCPUs (AMD EPYC), summing to 24 s.", "Together these used 12 vCPU-minutes."]}}